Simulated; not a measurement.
{"material": "MoIr₃ on diamond(111)", "family": "contacts to diamond", "design": {"semiconductor": "diamond", "face": "(111)", "contact": "MoIr3", "termination": null}, "name": "MoIr₃ on diamond(111)", "semiconductor": "diamond", "semiconductor_face": "(111)", "contact": "MoIr3", "contact_structure": "relaxed from COD 1523680", "contact_space_group": "P6_3/mmc", "spin": "none, so any magnetic order is left out", "terminating_element": null, "segregated_element": null, "method": "Periodic cells of alternating semiconductor and contact, each with two interfaces and its own orientation of the contact, which takes the strain. The learned potential PET-MAD chose each cell's endings and arrangement. Our DFT code then relaxed all but the semiconductor's middle in r²SCAN (PAW, 480 eV). A barrier joins r²SCAN's Fermi level to the bulk's HSE06 band edges through the electrostatic potential in that middle, with spin–orbit coupling in the valence edge. It and the interface energy are means of the cell's two interfaces. The interface energy is against the bulk semiconductor and the strained contact, whose strain energy is the learned potential's, at the chemical potentials given, which are in the middle of any range that is left free, and against the pure element for any added atoms. That with no reservoir has each cell at the potentials that favour it least, of those that the two crystals allow. A relaxation has settled once its forces are under 0.12 eV/Å and the next step promises under 0.03 eV, or once they are under 0.35 eV/Å and two steps have gained under 0.03 eV.", "check_against_measurements": {"summary": "This method failed its comparison with measurements on such contacts. Against published hole barriers of 38 contacts on bare or terminated diamond, it was 0.62 eV off (root mean square), and 0.31 eV too high on average. The difference between two contacts or terminations was 0.66 eV off, which ties with the 0.67 eV of predicting none. Compounds and interface energies are unchecked. That comparison came before terminated faces were made to keep their order, and a rerun of most of those cases was no better. The calculated gap is 5.30 eV, against a measured 5.47 (as quoted by Baumann and Nemanich, Journal of Applied Physics 83, 2072, 1998). So these values are this method's, and aren't known to be a real contact's.", "properties": {}}, "notes": ["with one cell, the barrier is that of the arrangement found, and another search could give a different one", "every interface is clean and at 0 K; the search lets the outer 3 to 4 Å of each crystal mix, which for a reactive metal can take up most or all of the contact, as that may be only 11 Å thick", "the search is short and can miss the lowest arrangement, and the barriers have no image lowering or band bending", "the k-mesh is shifted to leave out the zone's centre, so states at a band's very edge aren't sampled; a negative barrier means that the Fermi level lies in the band, and its size is rough", "VASP supplied the band edges' small steps from the k-mesh to the true extrema, and the spin–orbit shift"], "electron_barrier_eV": 3.87, "hole_barrier_eV": 1.42, "hse06_band_gap_eV": 5.3, "interface_energy_J_per_m2": 4.12, "interface_energy_with_no_reservoir_J_per_m2": 4.3, "values_are": "means over the cells", "cells_without_a_result": 0, "barrier_standard_error_eV": 0.14, "barrier_standard_error_is": "from the 0.14 eV by which such a contact's cells usually scatter", "chemical_potentials_against_the_elements_eV": {"C": 0.0, "Mo": -0.72, "Ir": -0.24}, "cells": [{"contact_face": "(11-20)", "contact_strains_percent": [5.7, -0.6], "area_angstrom2": 43.9, "formula": "C160Ir32Mo12", "electron_barrier_eV": 3.87, "hole_barrier_eV": 1.42, "interface_energy_J_per_m2": 4.12, "k_mesh": [6, 4, 1], "largest_force_eV_per_angstrom": 0.173, "relaxation_settled": true, "thickest_mixed_layer_angstrom": 0.0, "contact_atoms": 44, "contact_atoms_over_3.6_angstrom_from_the_semiconductors": 28, "structure_from_the_learned_potential": {"lattice_angstrom": [[0.0, 4.361, 0.0], [-10.071, 0.0, 0.0], [2.52, 1.598, 36.121]], "species": ["Ir", "Ir", "Mo", "Mo", "Ir", "Ir", "Ir", "Ir", "Mo", "Mo", "Ir", "Ir", "C", "C", "C", "C", "C", "C", "C", "C", "C", "C", "C", "C", "C", "C", "C", "C", "C", "C", "C", "C", "C", "C", "C", "C", "C", "C", "C", "C", "C", "C", "C", "C", "C", "C", "C", "C", "C", "C", "C", "C", "C", "C", "C", "C", "C", "C", "C", "C", "C", "C", "C", "C", "C", "C", "C", "C", "C", "C", "C", "C", "C", "C", "C", "C", "C", "C", "C", "C", "C", "C", "C", "C", "C", "C", "C", "C", "C", "C", "C", "C", "C", "C", "C", "C", "C", "C", "C", "C", "C", "C", "C", "C", "C", "C", "C", "C", "C", "C", "C", "C", "C", "C", "C", "C", "C", "C", "C", "C", "C", "C", "C", "C", "C", "C", "C", "C", "C", "C", "C", "C", "C", "C", "C", "C", "C", "C", "C", "C", "C", "C", "C", "C", "C", "C", "C", "C", "C", "C", "C", "C", "C", "C", "C", "C", "C", "C", "C", "C", "C", "C", "C", "C", "C", "C", "C", "C", "C", "C", "C", "C", "Ir", "Ir", "Mo", "Mo", "Ir", "Ir", "Ir", "Ir", "Mo", "Mo", "Ir", "Ir", "Ir", "Ir", "Ir", "Ir", "Ir", "Mo", "Mo", "Ir", "Ir", "Ir", "Ir", "Ir", "Ir", "Mo", "Mo", "Ir", "Ir", "Ir", "Ir", "Ir"], "cartesian_positions_angstrom": [[-1.067, 0.657, -15.007], [-7.754, 2.837, -15.008], [-2.739, 2.833, -14.953], [-6.078, 0.655, -14.95], [-3.627, 0.67, -13.63], [-5.186, 2.851, -13.626], [-8.652, 0.659, -13.657], [-0.169, 2.84, -13.654], [-7.768, 2.873, -12.351], [-1.05, 0.696, -12.349], [-2.67, 2.834, -12.308], [-6.153, 0.653, -12.309], [-8.787, 2.195, -10.547], [-3.74, 2.212, -10.533], [-0.021, 0.014, -10.55], [-5.077, 0.03, -10.538], [-6.293, 2.144, -10.524], [-2.515, 4.322, -10.516], [-7.532, 4.351, -10.518], [-1.281, 2.169, -10.512], [-3.782, 0.732, -10.126], [-5.033, 2.916, -10.122], [-10.069, 2.914, -10.1], [-8.811, 0.733, -10.1], [-1.267, 0.712, -10.02], [-7.537, 2.894, -10.02], [-6.294, 0.722, -9.954], [-2.517, 2.899, -9.949], [-3.779, 0.728, -8.498], [0.002, 2.904, -8.497], [-5.033, 2.907, -8.498], [-8.806, 0.732, -8.5], [-1.267, 0.724, -8.456], [-7.548, 2.911, -8.455], [-6.297, 0.726, -8.441], [-2.512, 2.908, -8.435], [0.002, 1.451, -7.98], [-8.815, 3.644, -7.98], [-5.032, 1.457, -7.969], [-3.781, 3.639, -7.975], [-7.555, 1.453, -7.955], [-2.524, 1.451, -7.957], [-6.284, 3.631, -7.956], [-1.251, 3.629, -7.952], [0.003, 1.455, -6.424], [-5.024, 1.458, -6.418], [-8.809, 3.64, -6.425], [-7.557, 1.454, -6.414], [-2.519, 1.451, -6.415], [-3.777, 3.638, -6.424], [-6.287, 3.636, -6.414], [-1.252, 3.637, -6.411], [-1.257, 2.181, -5.91], [-7.55, 4.361, -5.906], [-6.291, 2.182, -5.91], [-8.811, 2.186, -5.906], [-5.029, 4.363, -5.902], [-3.772, 2.185, -5.903], [-10.066, 0.002, -5.905], [-2.516, 0.001, -5.902], [-6.293, 2.18, -4.368], [-1.253, 2.178, -4.368], [-8.812, 2.183, -4.364], [-5.031, 0.003, -4.364], [-7.549, 0.001, -4.366], [-3.774, 2.184, -4.366], [-2.514, 4.358, -4.362], [-10.067, 0.002, -4.366], [-3.772, 0.729, -3.854], [-5.033, 2.909, -3.854], [-1.255, 0.725, -3.853], [-2.512, 2.904, -3.853], [-8.81, 0.728, -3.854], [0.002, 2.91, -3.853], [-6.289, 0.726, -3.853], [-7.552, 2.908, -3.854], [-3.777, 0.727, -2.313], [-5.036, 2.907, -2.313], [-1.259, 0.727, -2.313], [-2.518, 2.907, -2.313], [-8.812, 0.727, -2.313], [0.0, 2.907, -2.313], [-6.294, 0.727, -2.313], [-7.553, 2.907, -2.313], [-2.518, 1.454, -1.799], [-3.777, 3.634, -1.799], [0.0, 1.454, -1.799], [-1.259, 3.634, -1.799], [-7.553, 1.454, -1.799], [-8.812, 3.634, -1.799], [-5.036, 1.454, -1.799], [-6.294, 3.634, -1.799], [-2.518, 1.454, -0.257], [-3.777, 3.634, -0.257], [0.0, 1.454, -0.257], [-1.259, 3.634, -0.257], [-7.553, 1.454, -0.257], [-8.812, 3.634, -0.257], [-5.036, 1.454, -0.257], [-6.294, 3.634, -0.257], [-1.259, 2.18, 0.257], [-2.518, 4.361, 0.257], [-8.812, 2.18, 0.257], [0.0, 4.361, 0.257], [-6.294, 2.18, 0.257], [-7.553, 4.361, 0.257], [-3.777, 2.18, 0.257], [-5.036, 4.361, 0.257], [-1.259, 2.18, 1.799], [-2.518, 4.361, 1.799], [-8.812, 2.18, 1.799], [0.0, 4.361, 1.799], [-6.294, 2.18, 1.799], [-7.553, 4.361, 1.799], [-3.777, 2.18, 1.799], [-5.036, 4.361, 1.799], [0.0, 2.907, 2.313], [-1.259, 0.727, 2.313], [-7.553, 2.907, 2.313], [-8.812, 0.727, 2.313], [-5.036, 2.907, 2.313], [-6.294, 0.727, 2.313], [-2.518, 2.907, 2.313], [-3.777, 0.727, 2.313], [-0.002, 2.904, 3.855], [-1.261, 0.726, 3.856], [-7.554, 2.901, 3.855], [-8.811, 0.722, 3.853], [-5.032, 2.911, 3.855], [-6.296, 0.724, 3.853], [-2.516, 2.903, 3.857], [-3.782, 0.732, 3.857], [-8.81, 3.633, 4.362], [-0.003, 1.449, 4.362], [-7.549, 1.445, 4.37], [-3.768, 3.639, 4.367], [-5.045, 1.46, 4.364], [-6.3, 3.628, 4.371], [-1.259, 3.633, 4.372], [-2.518, 1.449, 4.375], [-8.808, 3.643, 5.9], [-0.003, 1.456, 5.902], [-3.77, 3.632, 5.907], [-5.046, 1.456, 5.905], [-7.549, 1.45, 5.915], [-6.3, 3.627, 5.921], [-1.265, 3.629, 5.925], [-2.515, 1.453, 5.927], [-8.814, 2.185, 6.374], [-5.032, -0.003, 6.384], [-10.068, 4.362, 6.401], [-3.784, 2.175, 6.401], [-2.52, 0.003, 6.442], [-7.554, 4.361, 6.436], [-6.3, 2.176, 6.446], [-1.257, 2.179, 6.439], [-8.814, 2.194, 7.89], [-5.035, 0.002, 7.9], [-10.06, 0.014, 7.968], [-3.787, 2.194, 7.97], [-2.516, -0.009, 8.046], [-1.258, 2.18, 8.043], [-7.552, 4.355, 8.061], [-6.299, 2.174, 8.072], [-10.049, 2.921, 8.457], [-3.799, 0.735, 8.456], [-8.815, 0.768, 8.457], [-5.034, 2.941, 8.465], [-7.594, 2.88, 8.475], [-6.256, 0.693, 8.476], [-2.541, 2.893, 8.495], [-1.236, 0.717, 8.49], [-8.654, 2.254, 10.253], [-5.187, 0.072, 10.254], [-0.209, 0.034, 10.29], [-3.565, 2.215, 10.291], [-2.682, 0.07, 11.6], [-1.094, 2.249, 11.6], [-7.702, 0.055, 11.576], [-6.142, 2.236, 11.578], [-8.592, 2.251, 12.898], [-5.248, 0.07, 12.899], [-0.196, 0.069, 12.948], [-3.577, 2.25, 12.951], [-1.053, 2.251, 14.323], [-2.72, 0.07, 14.325], [-6.079, 2.25, 14.299], [-7.763, 0.071, 14.299], [-5.227, 0.071, 15.667], [-3.56, 2.252, 15.692], [-0.214, 0.072, 15.691], [-8.621, 2.252, 15.667], [-6.084, 2.252, 17.01], [-7.762, 0.071, 17.011], [-1.047, 2.251, 17.057], [-2.724, 0.072, 17.058], [-0.191, 0.072, 18.399], [-8.594, 2.253, 18.375], [-5.251, 0.072, 18.375], [-3.587, 2.253, 18.4], [-1.046, 2.252, 19.767], [-2.73, 0.071, 19.769], [-6.09, 2.253, 19.743], [-7.754, 0.073, 19.744]]}, "structure_relaxed_in_r2scan": {"lattice_angstrom": [[0.0, 4.361, 0.0], [-10.071, 0.0, 0.0], [2.519, 1.606, 36.095]], "species": ["Ir", "Ir", "Mo", "Mo", "Ir", "Ir", "Ir", "Ir", "Mo", "Mo", "Ir", "Ir", "C", "C", "C", "C", "C", "C", "C", "C", "C", "C", "C", "C", "C", "C", "C", "C", "C", "C", "C", "C", "C", "C", "C", "C", "C", "C", "C", "C", "C", "C", "C", "C", "C", "C", "C", "C", "C", "C", "C", "C", "C", "C", "C", "C", "C", "C", "C", "C", "C", "C", "C", "C", "C", "C", "C", "C", "C", "C", "C", "C", "C", "C", "C", "C", "C", "C", "C", "C", "C", "C", "C", "C", "C", "C", "C", "C", "C", "C", "C", "C", "C", "C", "C", "C", "C", "C", "C", "C", "C", "C", "C", "C", "C", "C", "C", "C", "C", "C", "C", "C", "C", "C", "C", "C", "C", "C", "C", "C", "C", "C", "C", "C", "C", "C", "C", "C", "C", "C", "C", "C", "C", "C", "C", "C", "C", "C", "C", "C", "C", "C", "C", "C", "C", "C", "C", "C", "C", "C", "C", "C", "C", "C", "C", "C", "C", "C", "C", "C", "C", "C", "C", "C", "C", "C", "C", "C", "C", "C", "C", "C", "Ir", "Ir", "Mo", "Mo", "Ir", "Ir", "Ir", "Ir", "Mo", "Mo", "Ir", "Ir", "Ir", "Ir", "Ir", "Ir", "Ir", "Mo", "Mo", "Ir", "Ir", "Ir", "Ir", "Ir", "Ir", "Mo", "Mo", "Ir", "Ir", "Ir", "Ir", "Ir"], "cartesian_positions_angstrom": [[-1.043, 0.648, -15.002], [-7.77, 2.829, -15.003], [-2.727, 2.842, -14.945], [-6.086, 0.661, -14.945], [-3.642, 0.674, -13.641], [-5.17, 2.854, -13.64], [-8.668, 0.646, -13.688], [-0.145, 2.826, -13.688], [-7.772, 2.857, -12.357], [-1.04, 0.677, -12.356], [-2.651, 2.83, -12.31], [-6.162, 0.65, -12.311], [-8.792, 2.196, -10.548], [-3.738, 2.207, -10.539], [-0.018, 0.015, -10.546], [-5.075, 0.029, -10.539], [-6.292, 2.143, -10.529], [-2.52, 4.323, -10.527], [-7.533, 4.358, -10.519], [-1.281, 2.177, -10.517], [-3.78, 0.73, -10.122], [-5.033, 2.912, -10.126], [-10.072, 2.914, -10.105], [-8.81, 0.736, -10.103], [-1.264, 0.716, -10.022], [-7.545, 2.898, -10.023], [-6.294, 0.72, -9.956], [-2.522, 2.899, -9.955], [-3.776, 0.731, -8.496], [-0.003, 2.909, -8.501], [-5.031, 2.906, -8.501], [-8.81, 0.724, -8.498], [-1.265, 0.729, -8.462], [-7.543, 2.91, -8.463], [-6.3, 0.728, -8.44], [-2.513, 2.91, -8.439], [0.004, 1.457, -7.986], [-8.813, 3.633, -7.984], [-5.034, 1.455, -7.975], [-3.78, 3.638, -7.976], [-7.558, 1.455, -7.962], [-2.52, 1.454, -7.96], [-6.285, 3.632, -7.963], [-1.254, 3.636, -7.959], [0.001, 1.453, -6.43], [-5.032, 1.456, -6.424], [-8.813, 3.635, -6.429], [-7.558, 1.453, -6.421], [-2.52, 1.452, -6.416], [-3.781, 3.635, -6.426], [-6.29, 3.631, -6.42], [-1.255, 3.637, -6.417], [-1.256, 2.181, -5.913], [-7.553, 4.359, -5.912], [-6.295, 2.181, -5.911], [-8.813, 2.181, -5.914], [-5.034, 4.362, -5.911], [-3.778, 2.181, -5.908], [-10.069, 0.001, -5.911], [-2.521, 0.0, -5.908], [-6.294, 2.178, -4.369], [-1.258, 2.18, -4.369], [-8.814, 2.181, -4.37], [-5.036, 0.002, -4.369], [-7.555, -0.002, -4.368], [-3.779, 2.181, -4.366], [-2.519, 4.359, -4.366], [-10.071, 0.002, -4.368], [-3.777, 0.727, -3.854], [-5.037, 2.909, -3.854], [-1.26, 0.727, -3.855], [-2.518, 2.905, -3.854], [-8.812, 0.727, -3.855], [0.001, 2.908, -3.855], [-6.296, 0.725, -3.854], [-7.554, 2.905, -3.855], [-3.777, 0.727, -2.313], [-5.036, 2.907, -2.313], [-1.259, 0.727, -2.313], [-2.518, 2.907, -2.313], [-8.812, 0.727, -2.313], [0.0, 2.907, -2.313], [-6.294, 0.727, -2.313], [-7.553, 2.907, -2.313], [-2.518, 1.454, -1.799], [-3.777, 3.634, -1.799], [0.0, 1.454, -1.799], [-1.259, 3.634, -1.799], [-7.553, 1.454, -1.799], [-8.812, 3.634, -1.799], [-5.036, 1.454, -1.799], [-6.294, 3.634, -1.799], [-2.518, 1.454, -0.257], [-3.777, 3.634, -0.257], [0.0, 1.454, -0.257], [-1.259, 3.634, -0.257], [-7.553, 1.454, -0.257], [-8.812, 3.634, -0.257], [-5.036, 1.454, -0.257], [-6.294, 3.634, -0.257], [-1.259, 2.18, 0.257], [-2.518, 4.361, 0.257], [-8.812, 2.18, 0.257], [0.0, 4.361, 0.257], [-6.294, 2.18, 0.257], [-7.553, 4.361, 0.257], [-3.777, 2.18, 0.257], [-5.036, 4.361, 0.257], [-1.259, 2.18, 1.799], [-2.518, 4.361, 1.799], [-8.812, 2.18, 1.799], [0.0, 4.361, 1.799], [-6.294, 2.18, 1.799], [-7.553, 4.361, 1.799], [-3.777, 2.18, 1.799], [-5.036, 4.361, 1.799], [0.0, 2.907, 2.313], [-1.259, 0.727, 2.313], [-7.553, 2.907, 2.313], [-8.812, 0.727, 2.313], [-5.036, 2.907, 2.313], [-6.294, 0.727, 2.313], [-2.518, 2.907, 2.313], [-3.777, 0.727, 2.313], [-0.001, 2.91, 3.857], [-1.258, 0.724, 3.856], [-7.554, 2.903, 3.854], [-8.814, 0.726, 3.854], [-5.039, 2.911, 3.854], [-6.294, 0.729, 3.854], [-2.517, 2.906, 3.857], [-3.775, 0.729, 3.857], [-8.808, 3.637, 4.364], [-0.005, 1.455, 4.364], [-7.551, 1.448, 4.37], [-3.772, 3.634, 4.363], [-5.037, 1.46, 4.363], [-6.302, 3.634, 4.368], [-1.261, 3.633, 4.375], [-2.514, 1.452, 4.372], [-8.806, 3.634, 5.907], [-0.005, 1.452, 5.906], [-3.772, 3.636, 5.905], [-5.042, 1.456, 5.906], [-7.549, 1.452, 5.92], [-6.298, 3.633, 5.918], [-1.259, 3.63, 5.931], [-2.519, 1.454, 5.927], [-8.817, 2.177, 6.385], [-5.032, -0.001, 6.385], [-10.061, 4.358, 6.409], [-3.786, 2.181, 6.408], [-2.518, 0.002, 6.442], [-7.552, 4.361, 6.444], [-6.296, 2.182, 6.444], [-1.259, 2.178, 6.445], [-8.81, 2.188, 7.901], [-5.036, 0.007, 7.901], [-10.066, 0.011, 7.968], [-3.783, 2.192, 7.968], [-2.521, -0.009, 8.047], [-1.256, 2.172, 8.049], [-7.551, 4.355, 8.069], [-6.297, 2.174, 8.07], [-10.049, 2.911, 8.464], [-3.798, 0.732, 8.463], [-8.81, 0.764, 8.474], [-5.039, 2.944, 8.474], [-7.592, 2.879, 8.485], [-6.255, 0.697, 8.484], [-2.535, 2.892, 8.493], [-1.242, 0.711, 8.492], [-8.679, 2.257, 10.256], [-5.168, 0.077, 10.256], [-0.219, 0.05, 10.302], [-3.557, 2.231, 10.302], [-2.662, 0.081, 11.633], [-1.113, 2.261, 11.633], [-7.687, 0.053, 11.586], [-6.16, 2.233, 11.586], [-8.603, 2.246, 12.89], [-5.243, 0.065, 12.89], [-0.216, 0.078, 12.948], [-3.56, 2.258, 12.948], [-1.053, 2.264, 14.328], [-2.723, 0.084, 14.328], [-6.087, 2.254, 14.305], [-7.76, 0.074, 14.305], [-5.226, 0.073, 15.663], [-3.569, 2.257, 15.681], [-0.206, 0.077, 15.68], [-8.621, 2.254, 15.663], [-6.096, 2.257, 16.994], [-7.751, 0.076, 16.994], [-1.06, 2.256, 17.046], [-2.715, 0.075, 17.047], [-0.191, 0.079, 18.377], [-8.605, 2.256, 18.36], [-5.242, 0.075, 18.36], [-3.585, 2.259, 18.377], [-1.052, 2.258, 19.735], [-2.724, 0.078, 19.735], [-6.088, 2.248, 19.712], [-7.759, 0.068, 19.712]]}}], "notes_on_the_results": {"notes": ["the search could add or remove atoms at the chemical potentials given, as if from a reservoir, and the interface energy includes what that gained; had the two crystals been their only source, with pure elements left over, the same cells would give 4.30 J/m², or less if those elements reacted in turn"]}, "run_times": ["structure search with the learned potential PET-MAD (204 atoms): 1,247 s on 16 vCPUs (Intel Xeon).", "r²SCAN relaxation in our DFT code (204 atoms): 750 s on 16 vCPUs (AMD EPYC).", "r²SCAN single point in our DFT code (204 atoms): 811 s on 16 vCPUs (AMD EPYC)."]}